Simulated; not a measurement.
{"material": "HgI₂ on SnS", "family": "stacked monolayers of unlike semiconductors", "design": {"first": "SnS", "second": "HgI2"}, "what": "The band offsets of one monolayer on another. The barrier for an electron is the second sheet's conduction edge less the first's, and for a hole the first's valence edge less the second's. Where a sheet's two faces are of different elements, the one named last faces the other sheet. A polar sheet's free structure may be given either way up. No sheet's stability was tested. Structures are Cartesian, in Å.", "method": "Each free sheet is relaxed in r²SCAN+rVV10 within its structure type, after a rough relaxation in PBEsol. Its band edges against the vacuum are HSE06's, with r²SCAN's shift by spin–orbit coupling. A slightly strained common cell, relaxed in r²SCAN+rVV10, adds the dipole that joining makes. It stands for a twisted or incommensurate stack, on which the spacing and binding depend. The sheets' mixing of states and screening of each other are left out, as are excitons, and an alloy is one ordered cell. All is in VASP, without spin polarisation.", "check_against_measurements": {"summary": "No barrier for electrons was scored against a measurement in this family. Five between dichalcogenides of Mo, W or Pt were missed by 0.07 eV on average (Baranowski 2017, Li 2021, Catanzaro 2023, Zhao 2024, Zhang 2025). The one that was found for another sheet, from MoS₂ into BN, is converted from two measurements for holes that disagree (Xing 2020, Huberich 2026), and the calculation is 1.3 eV under their mean. The barrier for holes failed its check, mostly through doubtful measurements that it missed by up to 2.8 eV, as from WSe₂ into SnS₂ (Zribi 2019). It was 0.4 to 0.5 eV too small into BN from three dichalcogenides (Ulstrup 2019, Sushko 2020, Magorrian 2022), and 0.4 too large from MoSe₂ into PbI₂ (Xiao 2020). From WS₂ into GaS it is 0.97 eV, against 0.58 for stoichiometric GaS and 0.92 for a sulphur-poor film (Lu 2021). The least change below is a guess from those misses. No binding energy was checked.", "properties": {"barrier for electrons": {"bar": "unchecked", "least_change_taken_as_resolved": "0.6 eV"}}, "failed": {"barrier for holes": "an error in a change of 1.12 eV, against a bar of 0.35 and 1.07 for predicting no change, mostly through three doubtful measurements among nine"}}, "first": {"name": "SnS", "formula": "SnS", "structure_type": "puckered, like black phosphorus", "edges_against_the_facing_vacuum_eV": {"r2SCAN": {"valence": -4.925, "conduction": -3.03}, "HSE06": {"valence": -5.128, "conduction": -2.912}, "HSE06_with_spin_orbit_shift": {"valence": -5.123, "conduction": -2.997}}, "edges_in_this_cell's_zone": ["0.56 Å⁻¹ from Γ", "0.66 Å⁻¹ from Γ"], "gap_eV": 2.126, "least_direct_gap_eV": 2.324, "vacuum_rise_from_far_to_facing_side_eV": -0.0, "before_relaxing": {"symbols": ["Sn", "S", "Sn", "S"], "cell": [[4.026, 0.0, 0.0], [0.0, 4.4408, 0.0], [0.0, 0.0, 16.5864]], "positions": [[0.0, 0.177632, 9.5864], [2.013, 2.042768, 9.5864], [2.013, 2.398032, 7.0], [0.0, -0.177632, 7.0]]}, "relaxed": {"symbols": ["Sn", "S", "Sn", "S"], "cell": [[3.966142, 0.0, 0.0], [0.0, 4.347258, 0.0], [0.0, 0.0, 16.953471]], "positions": [[0.0, 0.215361, 9.953471], [1.983071, 1.958268, 9.53263], [1.983071, 2.38899, 7.0], [0.0, 4.131897, 7.420841]]}}, "second": {"name": "HgI2", "formula": "HgI2", "structure_type": "tetrahedra that share corners, as in red HgI₂", "edges_against_the_facing_vacuum_eV": {"r2SCAN": {"valence": -6.409, "conduction": -4.161}, "HSE06": {"valence": -6.797, "conduction": -3.962}, "HSE06_with_spin_orbit_shift": {"valence": -6.471, "conduction": -3.911}}, "edges_in_this_cell's_zone": ["0.04 Å⁻¹ from Γ", "0.04 Å⁻¹ from Γ"], "gap_eV": 2.56, "least_direct_gap_eV": 2.56, "vacuum_rise_from_far_to_facing_side_eV": -0.0, "before_relaxing": {"symbols": ["Hg", "I", "I"], "cell": [[4.357, 0.0, 0.0], [0.0, 4.357, 0.0], [0.0, 0.0, 17.43608]], "positions": [[0.0, 0.0, 8.71804], [2.1785, 0.0, 7.0], [0.0, 2.1785, 10.43608]]}, "relaxed": {"symbols": ["Hg", "I", "I"], "cell": [[4.359202, 0.0, 0.0], [0.0, 4.359202, 0.0], [0.0, 0.0, 17.593845]], "positions": [[0.0, 0.0, 8.796923], [2.179601, 0.0, 7.0], [0.0, 2.179601, 10.593845]]}}, "alignment": "type II, with electrons in HgI₂ and holes in SnS, 1.26 eV apart", "barriers_from_first_into_second_eV": {"electron": -0.87, "hole": 1.304}, "stack": {"principal_strains": [[0.012, -0.0066], [0.0067, -0.0116]], "spacing_A": 3.49, "rigid_binding_meV_per_A2": 11.99, "rise_of_second_sheet_by_the_dipole_eV": 0.045, "before_relaxing": {"symbols": ["Sn", "S", "Sn", "S", "Sn", "S", "Sn", "S", "Sn", "S", "Sn", "S", "Sn", "S", "Sn", "S", "Sn", "S", "Sn", "S", "Sn", "S", "Sn", "S", "Sn", "S", "Sn", "S", "Sn", "S", "Sn", "S", "Sn", "S", "Sn", "S", "Sn", "S", "Sn", "S", "Sn", "S", "Sn", "S", "Sn", "S", "Sn", "S", "Hg", "I", "I", "Hg", "I", "I", "Hg", "I", "I", "Hg", "I", "I", "Hg", "I", "I", "Hg", "I", "I", "Hg", "I", "I", "Hg", "I", "I", "Hg", "I", "I", "Hg", "I", "I", "Hg", "I", "I"], "cell": [[13.708475, 0.0, 0.0], [4.374267, 15.173174, 0.0], [0.0, 0.0, 24.561316]], "positions": [[8.787548, 13.846104, 9.953471], [9.926626, 11.44252, 9.53263], [10.34325, 11.317242, 7.0], [12.575894, 12.706951, 7.420841], [12.992518, 12.581673, 9.953471], [14.131595, 10.178089, 9.53263], [14.548219, 10.05281, 7.0], [16.780863, 11.44252, 7.420841], [3.489012, 11.317242, 9.953471], [4.628089, 8.913658, 9.53263], [5.044714, 8.788379, 7.0], [7.277357, 10.178089, 7.420841], [7.693982, 10.05281, 9.953471], [8.833059, 7.649227, 9.53263], [9.249683, 7.523948, 7.0], [11.482327, 8.913658, 7.420841], [11.898951, 8.788379, 9.953471], [13.038028, 6.384795, 9.53263], [13.454652, 6.259517, 7.0], [15.687296, 7.649227, 7.420841], [2.395446, 7.523948, 9.953471], [3.534523, 5.120364, 9.53263], [3.951147, 4.995086, 7.0], [6.183791, 6.384795, 7.420841], [6.600415, 6.259517, 9.953471], [7.739492, 3.855933, 9.53263], [8.156116, 3.730654, 7.0], [10.38876, 5.120364, 7.420841], [10.805384, 4.995086, 9.953471], [11.944462, 2.591502, 9.53263], [12.361086, 2.466223, 7.0], [14.59373, 3.855933, 7.420841], [1.301879, 3.730654, 9.953471], [2.440956, 1.32707, 9.53263], [2.85758, 1.201792, 7.0], [5.090224, 2.591502, 7.420841], [5.506848, 2.466223, 9.953471], [6.645925, 0.062639, 9.53263], [11.436816, 15.110535, 7.0], [9.295193, 1.32707, 7.420841], [9.711818, 1.201792, 9.953471], [15.225162, 13.971383, 9.53263], [15.641786, 13.846104, 7.0], [13.500163, 0.062639, 7.420841], [4.582579, 15.110535, 9.953471], [5.721656, 12.706951, 9.53263], [6.13828, 12.581673, 7.0], [8.370924, 13.971383, 7.420841], [14.256406, 13.963795, 15.764393], [12.188238, 13.274105, 17.561316], [14.90614, 11.894726, 13.967471], [15.555874, 9.825656, 15.764393], [13.487707, 9.135967, 17.561316], [2.497133, 7.756587, 13.967471], [10.120071, 12.584415, 15.764393], [8.051903, 11.894726, 17.561316], [10.769805, 10.515346, 13.967471], [11.419539, 8.446277, 15.764393], [9.351371, 7.756587, 17.561316], [12.069273, 6.377208, 13.967471], [12.719007, 4.308138, 15.764393], [10.650839, 3.618449, 17.561316], [13.368741, 2.239069, 13.967471], [5.983735, 11.205036, 15.764393], [3.915567, 10.515346, 17.561316], [6.633469, 9.135967, 13.967471], [7.283203, 7.066897, 15.764393], [5.215035, 6.377208, 17.561316], [7.932937, 4.997828, 13.967471], [8.582671, 2.928759, 15.764393], [6.514503, 2.239069, 17.561316], [9.232405, 0.85969, 13.967471], [3.146867, 5.687518, 15.764393], [14.787175, 4.997828, 17.561316], [3.796602, 3.618449, 13.967471], [4.446336, 1.549379, 15.764393], [2.378168, 0.85969, 17.561316], [9.470337, 14.653485, 13.967471], [0.31, 0.17, 15.764393], [16.324574, 14.653485, 17.561316], [5.334001, 13.274105, 13.967471]]}, "relaxed": {"symbols": ["Sn", "S", "Sn", "S", "Sn", "S", "Sn", "S", "Sn", "S", "Sn", "S", "Sn", "S", "Sn", "S", "Sn", "S", "Sn", "S", "Sn", "S", "Sn", "S", "Sn", "S", "Sn", "S", "Sn", "S", "Sn", "S", "Sn", "S", "Sn", "S", "Sn", "S", "Sn", "S", "Sn", "S", "Sn", "S", "Sn", "S", "Sn", "S", "Hg", "I", "I", "Hg", "I", "I", "Hg", "I", "I", "Hg", "I", "I", "Hg", "I", "I", "Hg", "I", "I", "Hg", "I", "I", "Hg", "I", "I", "Hg", "I", "I", "Hg", "I", "I", "Hg", "I", "I"], "cell": [[13.708475, 0.0, 0.0], [4.374267, 15.173174, 0.0], [0.0, 0.0, 24.070971]], "positions": [[8.774941, 13.824378, 9.91767], [9.941748, 11.449248, 9.544737], [10.355866, 11.305054, 7.010459], [12.574642, 12.716436, 7.430526], [12.984802, 12.575615, 9.97636], [14.125896, 10.186477, 9.563476], [14.543472, 10.053275, 7.015801], [16.771384, 11.449358, 7.432496], [3.500111, 11.300426, 9.969163], [4.635426, 8.917409, 9.552372], [5.051689, 8.777376, 7.014872], [7.277109, 10.192291, 7.394892], [7.704541, 10.055137, 9.932123], [8.826627, 7.659079, 9.568055], [9.250707, 7.513752, 7.024779], [11.47582, 8.920774, 7.43077], [11.911493, 8.769024, 9.966467], [13.036004, 6.389061, 9.542017], [13.450141, 6.244496, 7.003624], [15.683114, 7.662759, 7.344148], [2.387749, 7.511503, 9.877059], [3.541879, 5.124359, 9.55274], [3.959086, 4.979634, 7.01682], [6.179199, 6.393681, 7.428682], [6.594922, 6.254293, 9.970611], [7.734881, 3.864904, 9.550819], [8.151618, 3.728677, 7.006752], [10.378656, 5.129779, 7.417528], [10.802717, 4.97796, 9.955842], [11.959163, 2.599694, 9.546712], [12.373659, 2.457231, 7.011789], [14.593271, 3.867797, 7.424075], [1.305551, 3.726458, 9.967605], [2.435365, 1.335614, 9.567814], [2.855778, 1.196829, 7.020729], [5.082851, 2.597974, 7.431068], [5.522077, 2.444321, 9.966276], [6.645556, 0.063477, 9.551955], [11.435858, 15.095208, 7.011823], [9.293296, 1.340721, 7.353634], [9.715941, 1.202249, 9.885491], [15.222524, 13.978225, 9.564007], [15.645177, 13.831015, 7.023956], [13.493656, 0.071312, 7.429901], [4.588046, 15.100351, 9.966705], [5.717815, 12.716137, 9.537435], [6.134995, 12.572587, 7.0], [8.364019, 13.98246, 7.381707], [14.251666, 13.948219, 15.270239], [12.182238, 13.269885, 17.070971], [14.91051, 11.898071, 13.429236], [15.555004, 9.840529, 15.271034], [13.477516, 9.142209, 17.054965], [2.499803, 7.761894, 13.480392], [10.133648, 12.570037, 15.255489], [8.049515, 11.896395, 17.048648], [10.761999, 10.52734, 13.407861], [11.417992, 8.459409, 15.242357], [9.356358, 7.755392, 17.044208], [12.081909, 6.391107, 13.429118], [12.724868, 4.301311, 15.242902], [10.658386, 3.624608, 17.053175], [13.356622, 2.229781, 13.416467], [5.980041, 11.214214, 15.24914], [3.921714, 10.524447, 17.060572], [6.617815, 9.112749, 13.445343], [7.275543, 7.057601, 15.25558], [5.218985, 6.371857, 17.067271], [7.941424, 4.989919, 13.423433], [8.582347, 2.941226, 15.265074], [6.51346, 2.248758, 17.062686], [9.222221, 0.842553, 13.472523], [3.150961, 5.664577, 15.272197], [14.77582, 4.997548, 17.060105], [3.793384, 3.636044, 13.416113], [4.447698, 1.57583, 15.258212], [2.373942, 0.863408, 17.0451], [9.484094, 14.678023, 13.461943], [0.303032, 0.171412, 15.245537], [16.333018, 14.650613, 17.056469], [5.341067, 13.274132, 13.415607]]}}, "run_times": ["r²SCAN+rVV10 relaxation of a free sheet in VASP, on 8×8 k-points (4 atoms): 1,563 s on 16 vCPUs (AMD EPYC).", "r²SCAN and HSE06 bands of a free sheet in VASP, on 12×12 k-points, 2 runs (3 to 4 atoms): 164 to 526 s each on 16 vCPUs (AMD EPYC).", "r²SCAN bands of a free sheet with spin–orbit coupling in VASP, on 36×36 k-points, 2 runs (3 to 4 atoms): 1,358 to 2,094 s each on 16 vCPUs (AMD EPYC, Intel Xeon).", "r²SCAN+rVV10 relaxation of a free sheet in VASP, on 7×7 k-points (3 atoms): 397 s on 16 vCPUs (AMD EPYC).", "r²SCAN+rVV10 search for the stack's spacing in VASP, on 2×2 k-points (81 atoms): 4,902 s on 60 vCPUs (Intel Xeon).", "r²SCAN+rVV10 relaxation of the stack in VASP, on 2×2 k-points (81 atoms): 2,782 s on 60 vCPUs (Intel Xeon).", "r²SCAN+rVV10 energy and dipole of the stack in VASP, on 2×2 k-points (81 atoms): 1,940 s on 60 vCPUs (AMD EPYC).", "r²SCAN+rVV10 energy and dipole of the stack's lower sheet in VASP, on 2×2 k-points (48 atoms): 1,022 s on 60 vCPUs (Intel Xeon).", "r²SCAN+rVV10 energy and dipole of the stack's upper sheet in VASP, on 2×2 k-points (33 atoms): 326 s on 60 vCPUs (AMD EPYC)."]}